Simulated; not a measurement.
{"series": "Core levels of the products of the adsorption of Ta(NMe2)5 on hydroxylated amorphous oxides", "what_changes": "the oxide", "about": "These values are gathered from the members' own records, and the series may have further members that aren't given here. A pair of members is compared in the methods that have both. The methods disagree on it if two put it in opposite orders, each by more than any stated margin, and it's otherwise too close to tell if one is within that margin. Signs are counted likewise. A percentage is null where the mean size is within the margin. Agreement between methods doesn't show that they're right.", "quantities": [{"quantity": "Ta 4f7/2 binding energy from the clean face's vacuum level, in eV", "methods_and_checks": ["Plane-wave PAW DFT in VASP 6.6.1, as the difference of total energies with and without a core hole, corrected on a surface for the hole's periodic images. Each functional takes the same structure, which r²SCAN+rVV10 in our DFT code relaxed, mostly from a learned potential's proposal. Each element's binding energies are tied to one measured line, so the functionals' agreement on their size shows little, and it's their changes between members that test them. The runs have a frozen core, and on our test molecules r²SCAN's 2p shifts of Al, Si, P and S were on average 6 to 7% larger than all-electron PySCF's, by up to 0.6 eV, and some metals' were off by as large a share or more. A small shift whose initial- and final-state parts nearly cancel can be off by a larger one. A member with unlike atoms of an element gives the sort that its note names. Unless the quantity names an element, that atom can be of another element from one member to the next, as the one that binds comes first. Outside metals each face has its own zero, its vacuum level, so a change of binding energy between faces includes that of their potentials, and spectra wouldn't show it as it stands. Members can differ in their site and coverage, and their own records have the known errors."], "members": [{"member": "amorphous Al₂O₃ with 7.2 OH per nm²", "note": "4f7/2 of Ta in C10H31N5Ta, bonded to 5 N, and to O of the surface; its sort is unchecked against measurements", "r²SCAN": 29.85, "HSE06": 29.84, "PBEsol": 29.28}, {"member": "amorphous SiO₂ with 4.1 OH per nm²", "note": "4f7/2 of Ta in C10H31N5Ta, bonded to 5 N, and to O of the surface; its sort is unchecked against measurements", "r²SCAN": 29.98, "HSE06": 29.96, "PBEsol": 29.42}, {"member": "amorphous InGaZnO₄ with 6.9 OH per nm²", "note": "4f7/2 of Ta in C10H31N5Ta, bonded to 5 N, and to O of the surface; its sort is unchecked against measurements", "r²SCAN": 30.04, "HSE06": 30.08, "PBEsol": 29.46}], "agreement": {"margin": 0.1, "all methods": {"on_each_member's_sign": {"agree": 3, "disagree": 0}, "on_each_pair's_order": {"agree": 2, "disagree": 0, "too_close_to_tell": 1}}, "HSE06 against r²SCAN": {"on_each_member's_sign": {"agree": 3, "disagree": 0}, "on_each_pair's_order": {"agree": 2, "disagree": 0, "too_close_to_tell": 1}, "mean_difference": 0.00333, "mean_absolute_difference_as_percent_of_the_mean_size": 0.1, "mean_absolute_difference_in_changes_between_members_as_percent_of_their_mean_size": 31.6}, "PBEsol against r²SCAN": {"on_each_member's_sign": {"agree": 3, "disagree": 0}, "on_each_pair's_order": {"agree": 2, "disagree": 0, "too_close_to_tell": 1}, "mean_difference": -0.57, "mean_absolute_difference_as_percent_of_the_mean_size": 1.9, "mean_absolute_difference_in_changes_between_members_as_percent_of_their_mean_size": 10.5}}}, {"quantity": "shift from free Ta(NMe2)5's Ta bonded to 5 N, in eV", "methods_and_checks": ["Plane-wave PAW DFT in VASP 6.6.1, as the difference of total energies with and without a core hole, corrected on a surface for the hole's periodic images. Each functional takes the same structure, which r²SCAN+rVV10 in our DFT code relaxed, mostly from a learned potential's proposal. Each element's binding energies are tied to one measured line, so the functionals' agreement on their size shows little, and it's their changes between members that test them. The runs have a frozen core, and on our test molecules r²SCAN's 2p shifts of Al, Si, P and S were on average 6 to 7% larger than all-electron PySCF's, by up to 0.6 eV, and some metals' were off by as large a share or more. A small shift whose initial- and final-state parts nearly cancel can be off by a larger one. A member with unlike atoms of an element gives the sort that its note names. Unless the quantity names an element, that atom can be of another element from one member to the next, as the one that binds comes first. Outside metals each face has its own zero, its vacuum level, so a change of binding energy between faces includes that of their potentials, and spectra wouldn't show it as it stands. Members can differ in their site and coverage, and their own records have the known errors."], "members": [{"member": "amorphous Al₂O₃ with 7.2 OH per nm²", "note": "4f7/2 of Ta in C10H31N5Ta, bonded to 5 N, and to O of the surface; counted from free Ta(NMe2)5's Ta bonded to 5 N; its sort is unchecked against measurements", "r²SCAN": 0.47, "HSE06": 0.5, "PBEsol": 0.38}, {"member": "amorphous SiO₂ with 4.1 OH per nm²", "note": "4f7/2 of Ta in C10H31N5Ta, bonded to 5 N, and to O of the surface; counted from free Ta(NMe2)5's Ta bonded to 5 N; its sort is unchecked against measurements", "r²SCAN": 0.6, "HSE06": 0.62, "PBEsol": 0.52}, {"member": "amorphous InGaZnO₄ with 6.9 OH per nm²", "note": "4f7/2 of Ta in C10H31N5Ta, bonded to 5 N, and to O of the surface; counted from free Ta(NMe2)5's Ta bonded to 5 N; its sort is unchecked against measurements", "r²SCAN": 0.66, "HSE06": 0.74, "PBEsol": 0.57}], "agreement": {"margin": 0.1, "all methods": {"on_each_member's_sign": {"agree": 3, "disagree": 0}, "on_each_pair's_order": {"agree": 2, "disagree": 0, "too_close_to_tell": 1}}, "HSE06 against r²SCAN": {"on_each_member's_sign": {"agree": 3, "disagree": 0}, "on_each_pair's_order": {"agree": 2, "disagree": 0, "too_close_to_tell": 1}, "mean_difference": 0.0433, "mean_absolute_difference_as_percent_of_the_mean_size": 7.5, "mean_absolute_difference_in_changes_between_members_as_percent_of_their_mean_size": 31.6}, "PBEsol against r²SCAN": {"on_each_member's_sign": {"agree": 3, "disagree": 0}, "on_each_pair's_order": {"agree": 2, "disagree": 0, "too_close_to_tell": 1}, "mean_difference": -0.0867, "mean_absolute_difference_as_percent_of_the_mean_size": 15.0, "mean_absolute_difference_in_changes_between_members_as_percent_of_their_mean_size": 5.3}}}, {"quantity": "N 1s binding energy from the clean face's vacuum level, in eV", "methods_and_checks": ["Plane-wave PAW DFT in VASP 6.6.1, as the difference of total energies with and without a core hole, corrected on a surface for the hole's periodic images. Each functional takes the same structure, which r²SCAN+rVV10 in our DFT code relaxed, mostly from a learned potential's proposal. Each element's binding energies are tied to one measured line, so the functionals' agreement on their size shows little, and it's their changes between members that test them. The runs have a frozen core, and on our test molecules r²SCAN's 2p shifts of Al, Si, P and S were on average 6 to 7% larger than all-electron PySCF's, by up to 0.6 eV, and some metals' were off by as large a share or more. A small shift whose initial- and final-state parts nearly cancel can be off by a larger one. A member with unlike atoms of an element gives the sort that its note names. Unless the quantity names an element, that atom can be of another element from one member to the next, as the one that binds comes first. Outside metals each face has its own zero, its vacuum level, so a change of binding energy between faces includes that of their potentials, and spectra wouldn't show it as it stands. Members can differ in their site and coverage, and their own records have the known errors."], "members": [{"member": "amorphous Al₂O₃ with 7.2 OH per nm²", "note": "1s of N in C10H31N5Ta, bonded to H, 2 C and Ta; its sort is unchecked against measurements", "r²SCAN": 404.52, "HSE06": 404.61, "PBEsol": 404.55}, {"member": "amorphous SiO₂ with 4.1 OH per nm²", "note": "1s of N in C10H31N5Ta, bonded to H, 2 C and Ta; its sort is unchecked against measurements", "r²SCAN": 404.93, "HSE06": 405.02, "PBEsol": 404.94}, {"member": "amorphous InGaZnO₄ with 6.9 OH per nm²", "note": "1s of N in C10H31N5Ta, bonded to 2 C and Ta, and to Ga of the surface; its sort is unchecked against measurements", "r²SCAN": 403.42, "HSE06": 403.54, "PBEsol": 403.51}], "agreement": {"margin": 0.1, "all methods": {"on_each_member's_sign": {"agree": 3, "disagree": 0}, "on_each_pair's_order": {"agree": 3, "disagree": 0}}, "HSE06 against r²SCAN": {"on_each_member's_sign": {"agree": 3, "disagree": 0}, "on_each_pair's_order": {"agree": 3, "disagree": 0}, "mean_difference": 0.1, "mean_absolute_difference_as_percent_of_the_mean_size": 0.0, "mean_absolute_difference_in_changes_between_members_as_percent_of_their_mean_size": 2.0}, "PBEsol against r²SCAN": {"on_each_member's_sign": {"agree": 3, "disagree": 0}, "on_each_pair's_order": {"agree": 3, "disagree": 0}, "mean_difference": 0.0433, "mean_absolute_difference_as_percent_of_the_mean_size": 0.0, "mean_absolute_difference_in_changes_between_members_as_percent_of_their_mean_size": 5.3}}}, {"quantity": "shift from free Ta(NMe2)5's N bonded to 2 C and Ta, in eV", "methods_and_checks": ["Plane-wave PAW DFT in VASP 6.6.1, as the difference of total energies with and without a core hole, corrected on a surface for the hole's periodic images. Each functional takes the same structure, which r²SCAN+rVV10 in our DFT code relaxed, mostly from a learned potential's proposal. Each element's binding energies are tied to one measured line, so the functionals' agreement on their size shows little, and it's their changes between members that test them. The runs have a frozen core, and on our test molecules r²SCAN's 2p shifts of Al, Si, P and S were on average 6 to 7% larger than all-electron PySCF's, by up to 0.6 eV, and some metals' were off by as large a share or more. A small shift whose initial- and final-state parts nearly cancel can be off by a larger one. A member with unlike atoms of an element gives the sort that its note names. Unless the quantity names an element, that atom can be of another element from one member to the next, as the one that binds comes first. Outside metals each face has its own zero, its vacuum level, so a change of binding energy between faces includes that of their potentials, and spectra wouldn't show it as it stands. Members can differ in their site and coverage, and their own records have the known errors."], "members": [{"member": "amorphous Al₂O₃ with 7.2 OH per nm²", "note": "1s of N in C10H31N5Ta, bonded to H, 2 C and Ta; counted from free Ta(NMe2)5's N bonded to 2 C and Ta (the mean of 5 such atoms, at 402.88 eV in r²SCAN, which lie from 402.74 to 403.32); its sort is unchecked against measurements", "r²SCAN": 1.64, "HSE06": 1.67, "PBEsol": 1.49}, {"member": "amorphous SiO₂ with 4.1 OH per nm²", "note": "1s of N in C10H31N5Ta, bonded to H, 2 C and Ta; counted from free Ta(NMe2)5's N bonded to 2 C and Ta (the mean of 5 such atoms, at 402.88 eV in r²SCAN, which lie from 402.74 to 403.32); its sort is unchecked against measurements", "r²SCAN": 2.05, "HSE06": 2.07, "PBEsol": 1.88}, {"member": "amorphous InGaZnO₄ with 6.9 OH per nm²", "note": "1s of N in C10H31N5Ta, bonded to 2 C and Ta, and to Ga of the surface; counted from free Ta(NMe2)5's N bonded to 2 C and Ta (the mean of 5 such atoms, at 402.88 eV in r²SCAN, which lie from 402.74 to 403.32); its sort is unchecked against measurements", "r²SCAN": 0.53, "HSE06": 0.6, "PBEsol": 0.46}], "agreement": {"margin": 0.1, "all methods": {"on_each_member's_sign": {"agree": 3, "disagree": 0}, "on_each_pair's_order": {"agree": 3, "disagree": 0}}, "HSE06 against r²SCAN": {"on_each_member's_sign": {"agree": 3, "disagree": 0}, "on_each_pair's_order": {"agree": 3, "disagree": 0}, "mean_difference": 0.04, "mean_absolute_difference_as_percent_of_the_mean_size": 2.8, "mean_absolute_difference_in_changes_between_members_as_percent_of_their_mean_size": 3.3}, "PBEsol against r²SCAN": {"on_each_member's_sign": {"agree": 3, "disagree": 0}, "on_each_pair's_order": {"agree": 3, "disagree": 0}, "mean_difference": -0.13, "mean_absolute_difference_as_percent_of_the_mean_size": 9.2, "mean_absolute_difference_in_changes_between_members_as_percent_of_their_mean_size": 6.6}}}, {"quantity": "C 1s binding energy from the clean face's vacuum level, in eV", "methods_and_checks": ["Plane-wave PAW DFT in VASP 6.6.1, as the difference of total energies with and without a core hole, corrected on a surface for the hole's periodic images. Each functional takes the same structure, which r²SCAN+rVV10 in our DFT code relaxed, mostly from a learned potential's proposal. Each element's binding energies are tied to one measured line, so the functionals' agreement on their size shows little, and it's their changes between members that test them. The runs have a frozen core, and on our test molecules r²SCAN's 2p shifts of Al, Si, P and S were on average 6 to 7% larger than all-electron PySCF's, by up to 0.6 eV, and some metals' were off by as large a share or more. A small shift whose initial- and final-state parts nearly cancel can be off by a larger one. A member with unlike atoms of an element gives the sort that its note names. Unless the quantity names an element, that atom can be of another element from one member to the next, as the one that binds comes first. Outside metals each face has its own zero, its vacuum level, so a change of binding energy between faces includes that of their potentials, and spectra wouldn't show it as it stands. Members can differ in their site and coverage, and their own records have the known errors."], "members": [{"member": "amorphous Al₂O₃ with 7.2 OH per nm²", "note": "1s of C in C10H31N5Ta, bonded to 3 H and N; its sort is unchecked against measurements", "r²SCAN": 290.64, "HSE06": 290.67, "PBEsol": 290.59}, {"member": "amorphous SiO₂ with 4.1 OH per nm²", "note": "1s of C in C10H31N5Ta, bonded to 3 H and N; its sort is unchecked against measurements", "r²SCAN": 290.65, "HSE06": 290.66, "PBEsol": 290.6}, {"member": "amorphous InGaZnO₄ with 6.9 OH per nm²", "note": "1s of C in C10H31N5Ta, bonded to 3 H and N; its sort is unchecked against measurements", "r²SCAN": 290.63, "HSE06": 290.7, "PBEsol": 290.53}], "agreement": {"margin": 0.1, "all methods": {"on_each_member's_sign": {"agree": 3, "disagree": 0}, "on_each_pair's_order": {"agree": 0, "disagree": 0, "too_close_to_tell": 3}}, "HSE06 against r²SCAN": {"on_each_member's_sign": {"agree": 3, "disagree": 0}, "on_each_pair's_order": {"agree": 0, "disagree": 0, "too_close_to_tell": 3}, "mean_difference": 0.0367, "mean_absolute_difference_as_percent_of_the_mean_size": 0.0, "mean_absolute_difference_in_changes_between_members_as_percent_of_their_mean_size": null}, "PBEsol against r²SCAN": {"on_each_member's_sign": {"agree": 3, "disagree": 0}, "on_each_pair's_order": {"agree": 0, "disagree": 0, "too_close_to_tell": 3}, "mean_difference": -0.0667, "mean_absolute_difference_as_percent_of_the_mean_size": 0.0, "mean_absolute_difference_in_changes_between_members_as_percent_of_their_mean_size": null}}}, {"quantity": "shift from free Ta(NMe2)5's C bonded to 3 H and N, in eV", "methods_and_checks": ["Plane-wave PAW DFT in VASP 6.6.1, as the difference of total energies with and without a core hole, corrected on a surface for the hole's periodic images. Each functional takes the same structure, which r²SCAN+rVV10 in our DFT code relaxed, mostly from a learned potential's proposal. Each element's binding energies are tied to one measured line, so the functionals' agreement on their size shows little, and it's their changes between members that test them. The runs have a frozen core, and on our test molecules r²SCAN's 2p shifts of Al, Si, P and S were on average 6 to 7% larger than all-electron PySCF's, by up to 0.6 eV, and some metals' were off by as large a share or more. A small shift whose initial- and final-state parts nearly cancel can be off by a larger one. A member with unlike atoms of an element gives the sort that its note names. Unless the quantity names an element, that atom can be of another element from one member to the next, as the one that binds comes first. Outside metals each face has its own zero, its vacuum level, so a change of binding energy between faces includes that of their potentials, and spectra wouldn't show it as it stands. Members can differ in their site and coverage, and their own records have the known errors."], "members": [{"member": "amorphous Al₂O₃ with 7.2 OH per nm²", "note": "1s of C in C10H31N5Ta, bonded to 3 H and N; counted from free Ta(NMe2)5's C bonded to 3 H and N; its sort is unchecked against measurements", "r²SCAN": -0.03, "HSE06": -0.02, "PBEsol": -0.06}, {"member": "amorphous SiO₂ with 4.1 OH per nm²", "note": "1s of C in C10H31N5Ta, bonded to 3 H and N; counted from free Ta(NMe2)5's C bonded to 3 H and N; its sort is unchecked against measurements", "r²SCAN": -0.02, "HSE06": -0.03, "PBEsol": -0.05}, {"member": "amorphous InGaZnO₄ with 6.9 OH per nm²", "note": "1s of C in C10H31N5Ta, bonded to 3 H and N; counted from free Ta(NMe2)5's C bonded to 3 H and N; its sort is unchecked against measurements", "r²SCAN": -0.04, "HSE06": 0.01, "PBEsol": -0.11}], "agreement": {"margin": 0.1, "all methods": {"on_each_member's_sign": {"agree": 0, "disagree": 0, "too_close_to_tell": 3}, "on_each_pair's_order": {"agree": 0, "disagree": 0, "too_close_to_tell": 3}}, "HSE06 against r²SCAN": {"on_each_member's_sign": {"agree": 0, "disagree": 0, "too_close_to_tell": 3}, "on_each_pair's_order": {"agree": 0, "disagree": 0, "too_close_to_tell": 3}, "mean_difference": 0.0167, "mean_absolute_difference_as_percent_of_the_mean_size": null, "mean_absolute_difference_in_changes_between_members_as_percent_of_their_mean_size": null}, "PBEsol against r²SCAN": {"on_each_member's_sign": {"agree": 0, "disagree": 0, "too_close_to_tell": 3}, "on_each_pair's_order": {"agree": 0, "disagree": 0, "too_close_to_tell": 3}, "mean_difference": -0.0433, "mean_absolute_difference_as_percent_of_the_mean_size": null, "mean_absolute_difference_in_changes_between_members_as_percent_of_their_mean_size": null}}}, {"quantity": "shift from the substrate's own line, of a surface atom that the species has changed, in eV", "methods_and_checks": ["Plane-wave PAW DFT in VASP 6.6.1, as the difference of total energies with and without a core hole, corrected on a surface for the hole's periodic images. Each functional takes the same structure, which r²SCAN+rVV10 in our DFT code relaxed, mostly from a learned potential's proposal. Each element's binding energies are tied to one measured line, so the functionals' agreement on their size shows little, and it's their changes between members that test them. The runs have a frozen core, and on our test molecules r²SCAN's 2p shifts of Al, Si, P and S were on average 6 to 7% larger than all-electron PySCF's, by up to 0.6 eV, and some metals' were off by as large a share or more. A small shift whose initial- and final-state parts nearly cancel can be off by a larger one. A member with unlike atoms of an element gives the sort that its note names. Unless the quantity names an element, that atom can be of another element from one member to the next, as the one that binds comes first. Outside metals each face has its own zero, its vacuum level, so a change of binding energy between faces includes that of their potentials, and spectra wouldn't show it as it stands. Members can differ in their site and coverage, and their own records have the known errors."], "members": [{"member": "amorphous Al₂O₃ with 7.2 OH per nm²", "note": "1s of surface O bonded to H and Al, and to Ta of the species; its sort is unchecked against measurements", "r²SCAN": 0.78, "HSE06": 0.81, "PBEsol": 0.73}, {"member": "amorphous SiO₂ with 4.1 OH per nm²", "note": "1s of surface O bonded to Si, and to Ta of the species; its sort is unchecked against measurements", "r²SCAN": -2.09, "HSE06": -2.08, "PBEsol": -2.01}, {"member": "amorphous InGaZnO₄ with 6.9 OH per nm²", "note": "1s of surface O bonded to Zn and Ga, and to Ta of the species; its sort is unchecked against measurements", "r²SCAN": 0.33, "HSE06": 0.32, "PBEsol": 0.34}], "agreement": {"margin": 0.1, "all methods": {"on_each_member's_sign": {"agree": 3, "disagree": 0}, "on_each_pair's_order": {"agree": 3, "disagree": 0}}, "HSE06 against r²SCAN": {"on_each_member's_sign": {"agree": 3, "disagree": 0}, "on_each_pair's_order": {"agree": 3, "disagree": 0}, "mean_difference": 0.01, "mean_absolute_difference_as_percent_of_the_mean_size": 1.6, "mean_absolute_difference_in_changes_between_members_as_percent_of_their_mean_size": 1.4}, "PBEsol against r²SCAN": {"on_each_member's_sign": {"agree": 3, "disagree": 0}, "on_each_pair's_order": {"agree": 3, "disagree": 0}, "mean_difference": 0.0133, "mean_absolute_difference_as_percent_of_the_mean_size": 4.4, "mean_absolute_difference_in_changes_between_members_as_percent_of_their_mean_size": 4.5}}}]}